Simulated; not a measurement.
{"property": "hyperfine couplings of a paramagnetic defect, as ESR and ENDOR would see them", "host": "hexagonal La₂O₃", "formula": "La2O3", "defect": "Mn on a site of La", "symbol": "Mn_La", "charge": 0, "spin_S": "2", "method": "Every coupling is calculated by DFT, and not measured, in the plane-wave PAW program VASP 6.6.1 (a patched build), with the tensors as in Szász, Hornos, Marsman and Gali (Phys. Rev. B 88, 075202). Each is under its method's name: the screened hybrid HSE06; DD-PBE0, an unscreened hybrid with a share of 1/ε∞ = 0.225 of exact exchange (with ε∞ from r²SCAN in our DFT code); the meta-GGA r²SCAN; or the GGA PBEsol. With less exact exchange a trapped carrier tends to spread further. The cell has 120 sites, on r²SCAN's lattice from our DFT code, with the Γ point alone, a cutoff of 400 eV and the PAW files La_GW, Mn_pv and O. The starting structure and the spin came from an earlier search over sites, shapes and spins, in r²SCAN and HSE06 in our DFT code. HSE06 relaxed it at that spin, aiming at forces under 0.05 eV/Å. Each method was then made self-consistent at that one structure and spin, from HSE06's orbitals. The contact term includes VASP's perturbative term for the core's polarisation at Mn and O, which VASP finds with a GGA's potential in every method. It leaves out the frozen core's polarisation at La. No quadrupole coupling is given for La, as the field gradient there depends too much on the PAW file or on spin–orbit coupling. No zero-field splitting is given, since this method can't give one for spins on heavier atoms or on separate anions. The calculation is scalar-relativistic, with no spin–orbit coupling, and so has no g shift and no orbital term. It has no vibrations either. Nuclear spins, moments and abundances are from EasySpin's table, after Stone (IAEA INDC(NDS)-0658 and 0650).", "lab_check": "For transition-metal guests' own nuclei, the method missed its check against 28 measured couplings: HSE06's median error in a coupling's size was 39%, with 8 within 30%. DD-PBE0's was 39%, r²SCAN's 51% and PBEsol's 48%. Even the 16 d³ and d⁵ ions of V to Fe, which have little orbital moment, were all too small in size in HSE06, by 30 to 57%. The 5 d⁷ and d⁸ ions of Co, Ni and Cu, whose orbital term is left out, were all too large, by 15 to 216%. For nuclei other than transition-metal guests' own, the method passed its check against 73 measured couplings of 45 centres: HSE06's median error in a coupling's size was 7%, with 65 within 30%. DD-PBE0's was 7%, r²SCAN's 10% and PBEsol's 19%. HSE06's median error in 16 measured quadrupole couplings' sizes was 8%, and 58 of 71 centres had the point group of their source's model. Signs weren't checked, and many of the measured values were read from abstracts or from others' tables. Another 8 measured centres have no finished calculation.", "known_error": "In tests in HSE06 on a few centres, the largest coupling of the atom with the most spin changed by up to 7% in a cell twice as large (5 centres, in SiC, AlN, Si₃N₄ and HfO₂), by up to 3% with a higher cutoff and finer grids (9 centres), and by under 1% when relaxed further (10). In the first two of those tests, weaker couplings changed by up to 11% and 6%. All of those were at the Γ point. For five more centres in smaller cells of InGaZnO₄, In₂O₃ and ZnO, three of them at a mean-value point, the higher cutoff and finer grids changed none by over 4%. In narrower gaps the spin reaches further, and the errors are larger: for Se⁺ in Si, in PBEsol, 512 sites on a mesh changed the nearest Si's coupling by about 20%, and a weaker one by over a factor of two. Each PAW file was tested on a few small radicals or free ions, against all-electron X2C in PySCF in the same functional, with the coupling's operator by our own code. Each isotope below has VASP's error in a for the worst test with s-like spin, and for the worst with pure p or d spin, whose a comes from polarisation alone, where there was such a test. Those errors are percentages of the all-electron HSE06 value, and a positive one lies on the side away from zero. With p or d spin, much of r²SCAN's and PBEsol's difference from HSE06 in a is this error in the core's treatment, so b and the atoms' spins compare the functionals more fairly. The field gradients weren't tested in that way. Quadrupole couplings of B, Zn, Ga, Ge and In may be somewhat off. Searching 47 defects again, with three times the random moves, found a state that was over 0.1 eV lower at 5 of their 154 stable charges (3%), all in oxides.", "definitions": "Couplings are for H = S·A·I, with the state's whole spin S, and include the sign of the isotope's magnetic moment. The isotropic part a is the contact term. The axial part b is half of the dipolar principal value of largest size, so an axial tensor has a + 2b along its axis and a − b across it. At g = 2, 28.0 MHz splits a line by 1 mT. Vzz is the electric field gradient's principal value of largest size, and η is |Vxx − Vyy|/|Vzz|. In the methods other than HSE06, b and Vzz are from the principal values whose axes lie nearest to HSE06's. An atom's spin is the net spin, in electrons, of all the space that is nearer to it than to any other atom, so a vacancy's is shared among its neighbours. The parts by angular momentum are those within its PAW sphere, which misses much of a diffuse orbital and can take in some of a neighbour's. Places are in Å from the defect's middle. They and the axes are in the Cartesian frame of the primitive cell below. A small v is a vacancy.", "notes": ["Spin lies in the d shell of Mn. Except in high-spin d⁵ and octahedral d³, the missing orbital term can change its couplings by up to a factor of three, or even their sign."], "structure_in_HSE06": {"in_words": "One Mn lies 0.93 Å from a 7-fold site of La, with 4 O at 1.89 to 1.93 Å.", "atoms_as_element_x_y_z_spin": ["Mn 0.00 0.00 0.00 3.83", "O -1.17 1.48 -0.18 0.03", "O 0.69 -1.75 -0.20 0.04", "O 0.57 0.33 -1.81 0.02", "O -0.99 -0.57 1.55 0.02", "O 2.73 1.55 -0.19 0.01", "La -1.27 -3.03 0.44 0.00", "La -3.26 0.42 0.44 0.00", "La 0.72 -1.89 -2.71 0.00", "La -1.28 1.57 -2.71 0.00", "O 0.67 2.97 2.09 0.00", "O 2.92 -0.96 2.09 0.00", "O -3.23 -1.86 -0.19 0.00", "O -3.22 0.42 -1.96 0.00", "O -1.26 -3.00 -1.98 0.00"]}, "spin_on_all_atoms_by_element": {"HSE06": {"La": 0.02, "Mn": 3.83, "O": 0.15}, "DD-PBE0": {"La": 0.02, "Mn": 3.81, "O": 0.17}, "r²SCAN": {"La": 0.03, "Mn": 3.75, "O": 0.22}, "PBEsol": {"La": 0.05, "Mn": 3.61, "O": 0.34}}, "isotopes": {"⁵⁵Mn": {"I": "5/2", "γ/2π_MHz/T": 10.529, "Q_barn": 0.33, "natural_abundance_percent": 100.0, "tests_on_radicals": {"with pure d spin": {"all_electron_a_in_HSE06_MHz": -291, "VASP's_error_percent": {"HSE06": -9, "r²SCAN": 13, "PBEsol": 0}}}}, "¹⁷O": {"I": "5/2", "γ/2π_MHz/T": -5.774, "Q_barn": -0.0256, "natural_abundance_percent": 0.038, "tests_on_radicals": {"with s-like spin": {"all_electron_a_in_HSE06_MHz": -275, "VASP's_error_percent": {"HSE06": 3, "r²SCAN": 15, "PBEsol": 6}}, "with pure p spin": {"all_electron_a_in_HSE06_MHz": -58.8, "VASP's_error_percent": {"HSE06": 5, "r²SCAN": 69, "PBEsol": 19}}, "VASP's_error_in_b_in_HSE06_percent": 2}}, "¹³⁹La": {"I": "7/2", "γ/2π_MHz/T": 6.061, "Q_barn": 0.2, "natural_abundance_percent": 99.91, "tests_on_radicals": {"with pure d spin": "none", "with s-like spin": {"all_electron_a_in_HSE06_MHz": 2920, "VASP's_error_percent": {"HSE06": -8, "r²SCAN": -11, "PBEsol": -17}}, "VASP's_error_in_b_in_HSE06_percent": -2}}}, "about_the_shells": "No symmetry was imposed on the runs. The approximate point group has those of the crystal's operations that keep the nearby atoms within 0.07 Å (0.2 Å in a flexible network, if its bonds match), and the main spins and their couplings within 15%, in HSE06 or on a mesh if one was run. Spins and tensors are averaged over it, since the supercell and its k-point often have less symmetry than the defect. Where they split like nuclei by more than that, the group found is too low. A shell is the nuclei of one element that lie about as far from the defect's middle and whose principal values match within about 5% of the largest, by symmetry or by chance. Its values are their mean, and its place, neighbours and axis are those of one of them. Only the defect's own atoms, those with the most spin and the most strongly coupled are given, and none that lies nearly as close to the defect's image in the next cell. The values are for one frozen structure, whose spin can be gathered on fewer atoms than ESR finds. A real centre that hops or tunnels between like distortions shows their average, and one on another of the host's sites may differ.", "approximate_point_group": "C1", "shells": [{"nucleus": "⁵⁵Mn", "count": 1, "role": "the defect's own and the one with the most spin in HSE06", "place_Å": "0.00 0.00 0.00", "neighbours": "4 O at 1.89 to 1.93 Å", "spin_on_each_atom": {"HSE06": 3.829, "DD-PBE0": 3.811, "r²SCAN": 3.746, "PBEsol": 3.609}, "spin_in_its_sphere_in_HSE06": {"s": 0.05, "p": 0.033, "d": 3.65}, "isotropic_a_MHz": {"HSE06": 2.03, "DD-PBE0": 3.69, "r²SCAN": 39.4, "PBEsol": 31.1}, "core's_part_of_a_in_HSE06_MHz": -238, "axial_b_MHz": {"HSE06": 24.1, "DD-PBE0": 24.1, "r²SCAN": 22.2, "PBEsol": 22.9}, "principal_values_in_HSE06_MHz": [50.2, -22.1, -22.0], "axis_of_b_in_HSE06": "0.76 0.44 0.48", "quadrupole_coupling_eQVzz/h_MHz": {"HSE06": 72.2, "DD-PBE0": 72.4, "r²SCAN": 77.0, "PBEsol": 72.7}, "η_in_HSE06": 0.25}, {"nucleus": "¹⁷O", "count": 1, "place_Å": "-0.99 -0.57 1.55", "from_the_nearest_atom_with_the_most_spin_Å": 1.93, "neighbours": "1 Mn at 1.93 Å and 4 La at 2.72 to 2.89 Å", "spin_on_each_atom": {"HSE06": 0.022, "DD-PBE0": 0.027, "r²SCAN": 0.04, "PBEsol": 0.07}, "isotropic_a_MHz": {"HSE06": -0.83, "DD-PBE0": -0.87, "r²SCAN": -2.42, "PBEsol": -0.71}, "core's_part_of_a_in_HSE06_MHz": 0.17, "axial_b_MHz": {"HSE06": 3.13, "DD-PBE0": 3.09, "r²SCAN": 3.06, "PBEsol": 2.87}, "principal_values_in_HSE06_MHz": [-5.6, 5.42, -2.33], "axis_of_b_in_HSE06": "-0.64 -0.37 0.67", "quadrupole_coupling_eQVzz/h_MHz": {"HSE06": -3.45, "DD-PBE0": -3.43, "r²SCAN": -3.42, "PBEsol": -3.06}, "η_in_HSE06": 0.44}, {"nucleus": "¹³⁹La", "count": 2, "place_Å": "0.72 -1.89 -2.71", "from_the_nearest_atom_with_the_most_spin_Å": 3.38, "neighbours": "7 O at 2.35 to 2.73 Å", "spin_on_each_atom": {"HSE06": 0.002, "DD-PBE0": 0.002, "r²SCAN": 0.002, "PBEsol": 0.004}, "spin_in_its_sphere_in_HSE06": {"f": 0.001}, "isotropic_a_MHz": {"HSE06": 4.07, "DD-PBE0": 4.19, "r²SCAN": 4.29, "PBEsol": 5.69}, "axial_b_MHz": {"HSE06": 0.52, "DD-PBE0": 0.53, "r²SCAN": 0.54, "PBEsol": 0.69}, "principal_values_in_HSE06_MHz": [5.12, 3.79, 3.31], "axis_of_b_in_HSE06": "0.15 0.57 0.81"}, {"nucleus": "¹⁷O", "count": 2, "place_Å": "-1.17 1.48 -0.18", "from_the_nearest_atom_with_the_most_spin_Å": 1.89, "neighbours": "1 Mn at 1.89 Å and 3 La at 2.41 to 2.53 Å", "spin_on_each_atom": {"HSE06": 0.035, "DD-PBE0": 0.039, "r²SCAN": 0.05, "PBEsol": 0.074}, "spin_in_its_sphere_in_HSE06": {"p": 0.011}, "isotropic_a_MHz": {"HSE06": -0.31, "DD-PBE0": -0.32, "r²SCAN": -1.97, "PBEsol": -0.12}, "core's_part_of_a_in_HSE06_MHz": 0.62, "axial_b_MHz": {"HSE06": 2.44, "DD-PBE0": 2.42, "r²SCAN": 2.42, "PBEsol": 2.31}, "principal_values_in_HSE06_MHz": [4.58, -4.16, -1.34], "axis_of_b_in_HSE06": "0.78 -0.58 0.25", "quadrupole_coupling_eQVzz/h_MHz": {"HSE06": -2.87, "DD-PBE0": -2.86, "r²SCAN": -2.79, "PBEsol": -2.57}, "η_in_HSE06": 0.49}, {"nucleus": "¹³⁹La", "count": 1, "place_Å": "2.60 1.46 -2.53", "from_the_nearest_atom_with_the_most_spin_Å": 3.91, "neighbours": "7 O at 2.34 to 2.98 Å", "spin_on_each_atom": {"HSE06": 0.003, "DD-PBE0": 0.003, "r²SCAN": 0.004, "PBEsol": 0.005}, "spin_in_its_sphere_in_HSE06": {"d": 0.001}, "isotropic_a_MHz": {"HSE06": 3.43, "DD-PBE0": 3.56, "r²SCAN": 4.35, "PBEsol": 5.14}, "axial_b_MHz": {"HSE06": 0.33, "DD-PBE0": 0.35, "r²SCAN": 0.37, "PBEsol": 0.49}, "principal_values_in_HSE06_MHz": [4.1, 3.19, 3.0], "axis_of_b_in_HSE06": "0.68 0.39 -0.62"}, {"nucleus": "¹⁷O", "count": 1, "place_Å": "0.57 0.33 -1.81", "from_the_nearest_atom_with_the_most_spin_Å": 1.93, "neighbours": "1 Mn at 1.93 Å and 3 La at 2.40 to 2.43 Å", "spin_on_each_atom": {"HSE06": 0.022, "DD-PBE0": 0.025, "r²SCAN": 0.034, "PBEsol": 0.055}, "spin_in_its_sphere_in_HSE06": {"p": 0.003}, "isotropic_a_MHz": {"HSE06": -0.28, "DD-PBE0": -0.3, "r²SCAN": -1.72, "PBEsol": -0.22}, "core's_part_of_a_in_HSE06_MHz": 0.27, "axial_b_MHz": {"HSE06": 2.02, "DD-PBE0": 1.99, "r²SCAN": 1.99, "PBEsol": 1.88}, "principal_values_in_HSE06_MHz": [3.76, -3.46, -1.14], "axis_of_b_in_HSE06": "-0.10 -0.06 0.99", "quadrupole_coupling_eQVzz/h_MHz": {"HSE06": -3.09, "DD-PBE0": -3.08, "r²SCAN": -3.0, "PBEsol": -2.85}, "η_in_HSE06": 0.46}, {"nucleus": "¹³⁹La", "count": 2, "place_Å": "2.68 -2.97 0.44", "from_the_nearest_atom_with_the_most_spin_Å": 4.03, "neighbours": "7 O at 2.36 to 2.75 Å", "spin_on_each_atom": {"HSE06": 0.003, "DD-PBE0": 0.003, "r²SCAN": 0.004, "PBEsol": 0.006}, "spin_in_its_sphere_in_HSE06": {"d": 0.002, "f": 0.001}, "isotropic_a_MHz": {"HSE06": 2.47, "DD-PBE0": 2.61, "r²SCAN": 3.23, "PBEsol": 3.99}, "axial_b_MHz": {"HSE06": 0.42, "DD-PBE0": 0.44, "r²SCAN": 0.49, "PBEsol": 0.64}, "principal_values_in_HSE06_MHz": [3.32, 2.2, 1.9], "axis_of_b_in_HSE06": "-0.55 0.83 -0.10"}, {"nucleus": "¹⁷O", "count": 1, "place_Å": "2.73 1.55 -0.19", "from_the_nearest_atom_with_the_most_spin_Å": 3.15, "neighbours": "3 La at 2.28 to 2.34 Å", "spin_on_each_atom": {"HSE06": 0.014, "DD-PBE0": 0.014, "r²SCAN": 0.018, "PBEsol": 0.021}, "spin_in_its_sphere_in_HSE06": {"s": 0.001, "p": 0.01}, "isotropic_a_MHz": {"HSE06": -1.57, "DD-PBE0": -1.59, "r²SCAN": -2.08, "PBEsol": -1.8}, "core's_part_of_a_in_HSE06_MHz": 0.38, "axial_b_MHz": {"HSE06": -0.74, "DD-PBE0": -0.76, "r²SCAN": -0.86, "PBEsol": -0.87}, "principal_values_in_HSE06_MHz": [-3.06, -0.83, -0.82], "axis_of_b_in_HSE06": "0.86 0.49 -0.10", "quadrupole_coupling_eQVzz/h_MHz": {"HSE06": 1.06, "DD-PBE0": 1.08, "r²SCAN": 1.13, "PBEsol": 1.12}, "η_in_HSE06": 0.88}], "agreement_between_methods": {"about": "Each is against HSE06. The overlap is 1 − Σ|s − s′|/Σ(|s| + |s′|) over all atoms, and is 1 where their spins are the same. The counts and the mean are over the shells above that have a principal value of 5 MHz or more in HSE06, and the mean is of the changes' sizes, in the principal value whose axis lies nearest to that of HSE06's largest. DD-PBE0 has nearly HSE06's share of exact exchange in this host, so their agreement is little test.", "DD-PBE0": {"overlap_of_the_atoms'_spins": 1.0, "shells_with_the_same_sign_of_a": "3 of 3", "same_strongest_shell": true, "mean_change_in_the_largest_principal_value_percent": 2}, "r²SCAN": {"overlap_of_the_atoms'_spins": 0.98, "shells_with_the_same_sign_of_a": "3 of 3", "same_strongest_shell": true, "mean_change_in_the_largest_principal_value_percent": 35}, "PBEsol": {"overlap_of_the_atoms'_spins": 0.94, "shells_with_the_same_sign_of_a": "3 of 3", "same_strongest_shell": true, "mean_change_in_the_largest_principal_value_percent": 31}}, "host_crystal": {"space_group": "P-3m1", "primitive_cell_Å": ["3.9352 0.0000 0.0000", "-1.9676 3.4080 0.0000", "0.0000 0.0000 6.1270"], "supercell_matrix": [[2, 4, 0], [2, -2, 0], [-1, -2, -2]], "nearest_image_Å": 13.6}, "run_times": ["a rough start in PBEsol or PBEsol+U, an HSE06 relaxation, and the couplings in HSE06 and then in the three other methods, in VASP (120 atoms): 9,390 s on 16 vCPUs (AMD EPYC)."]}